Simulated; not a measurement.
{"formula": "Li2EuSiO4", "space_group": "P3_121", "property": "lattice thermal conductivity", "of": {"temperature_K": 600}, "method": {"name": "the phonons' Boltzmann equation with three-phonon, four-phonon and isotope scattering but none by spins, and wave-like tunnelling between branches, on forces from r²SCAN", "program": "The DFT code, phono3py 4.13 and FourPhonon 1.3, with our own scripts for the force constants", "known_error": "In our test of r²SCAN near 300 K on 7 crystals with such strongly damped phonons, it was typically a factor of 1.4 from the measured value, and mostly too low. None of those was a metal or a magnet, or held hydrogen."}, "notes": ["The crystal is taken as perfectly ordered, and any mixing of its elements on one kind of site, as in a solid solution, would usually lower the conductivity, and greatly if their masses differ widely.", "The conductivity is a mean over directions, for the perfect lattice as it is at 0 K, whether or not that survives to this temperature.", "The force constants were fitted to the forces in 58 randomly displaced supercells, without the long-range forces of Born charges, for which the crystal's gap in r²SCAN is too narrow.", "The forces are those of the ferromagnetic state that was calculated, at 0 K. Heat that the spins carry is left out, and so is their scattering of phonons. That scattering would lower the lattice's part, above all where the spins are disordered. In our test at 300 K, MnF₂, MnO and MnTe, and NiO and Fe₂O₃ with a U, came out at 0.7 to 1.4 times their measured conductivities, but Cr₂O₃ at 3.4 times.", "The strongest bonds set the cubic forces' share, which says little of a loosely held atom.", "The carriers' medians are weighted by the heat that each mode carries, and that of the free path needn't be the product of the other two. These medians follow whichever modes still carry the heat, so more scattering can raise them.", "Branches are counted from the lowest at each wavevector.", "The phonons' mesh has 243 wavevectors, and a listed mode's share of the heat is that of all its equivalent wavevectors together. The modes nearest Γ also stand for the longer waves that the mesh misses, so their shares, and those of the lowest frequencies, depend on the mesh.", "Tunnelling between branches is in the conductivity, and is left out of the shares of the heat and of the medians.", "The heat capacity and the diffusivity too are the vibrations' alone.", "Wavevectors q are in the reciprocal axes of the conventional cell.", "The remaining notes are on the crystal's structure and ground state.", "r²SCAN can make the volume of a compound of divalent Eu 5% too small.", "r²SCAN puts europium's filled 4f states too high, so the real gap may be much wider than r²SCAN's.", "r²SCAN can choose the wrong magnetic order, or give one to a crystal that really has none."], "caution": "Some of these results are doubtful; see the notes after them.", "structure": {"cell": {"a": 5.005, "c": 12.415}, "sites": [["Li", "6c", 0.0721, 0.4071, 0.4208], ["Eu", "3a", 0.4186, 0, "1/3"], ["Si", "3b", 0.2786, 0, "5/6"], ["O", "6c", 0.035, 0.4869, 0.0601], ["O", "6c", 0.0674, 0.7596, 0.4965]], "relaxed_in": "r²SCAN", "starting_structure": "a calculated one from the Materials Project"}, "values": {"conductivity_W_per_m_K": 1.9, "conductivity_by_axis_W_per_m_K": {"a": 1.9, "b": 1.9, "c": 1.9}, "isotopically_pure_conductivity_W_per_m_K": 1.9, "conductivity_in_100_nm_grains_W_per_m_K": 1.7, "conductivity_by_axis_within_one_100_nm_grain_W_per_m_K": {"a": 1.7, "b": 1.7, "c": 1.6}, "frequency_below_which_heat_is_carried_in_100_nm_grains_cm-1": {"50%": 59, "90%": 239}, "percent_of_heat_by_the_lowest_three_branches_in_100_nm_grains": 64, "lattice_thermal_diffusivity_mm2_per_s": 0.57, "isochoric_heat_capacity_MJ_per_m3_K": 3.32, "heat_carriers": {"median_free_path_nm": 17, "median_speed_km_per_s": 3.0, "median_lifetime_ps": 5.5, "percent_of_heat_capacity_that_carries_half_the_heat": 0.38}, "frequency_below_which_heat_is_carried_cm-1": {"50%": 54, "90%": 218}, "percent_of_heat_by_frequency_cm-1": {"0 to 50": 43, "50 to 100": 40, "100 to 150": 2, "150 to 200": 4, "200 to 250": 5, "250 to 300": 3, "over 300": 5}, "percent_of_heat_by_branch": {"1": 26, "2": 26, "3": 17, "4": 4, "5": 8, "6": 1, "7 to 72": 19}, "modes_that_carry_the_most_heat": [{"branch": 3, "at": "q = (1/9, 0, 0)", "equivalent_wavevectors": 6, "frequency_cm-1": 50, "speed_km_per_s": 5.2, "lifetime_ps": 7.3, "percent_of_heat": 9.9}, {"branch": 1, "at": "q = (1/9, 0, 0)", "equivalent_wavevectors": 6, "frequency_cm-1": 29, "speed_km_per_s": 3.5, "lifetime_ps": 9.8, "percent_of_heat": 6.1}, {"branch": 2, "at": "q = (1/9, 0, 0)", "equivalent_wavevectors": 6, "frequency_cm-1": 31, "speed_km_per_s": 3.3, "lifetime_ps": 11, "percent_of_heat": 5.9}, {"branch": 1, "at": "q = (0, 1/9, 1/3)", "equivalent_wavevectors": 6, "frequency_cm-1": 42, "speed_km_per_s": 3.1, "lifetime_ps": 8.6, "percent_of_heat": 3.8}, {"branch": 2, "at": "q = (0, 1/9, 1/3)", "equivalent_wavevectors": 6, "frequency_cm-1": 43, "speed_km_per_s": 3.2, "lifetime_ps": 7.2, "percent_of_heat": 3.6}, {"branch": 5, "at": "q = (1/9, 0, 1/3)", "equivalent_wavevectors": 6, "frequency_cm-1": 72, "speed_km_per_s": 4.2, "lifetime_ps": 4.2, "percent_of_heat": 3.6}, {"branch": 2, "at": "q = (1/9, 0, 1/3)", "equivalent_wavevectors": 6, "frequency_cm-1": 42, "speed_km_per_s": 3.2, "lifetime_ps": 7.1, "percent_of_heat": 3.5}, {"branch": 5, "at": "q = (0, 1/9, 1/3)", "equivalent_wavevectors": 6, "frequency_cm-1": 70, "speed_km_per_s": 4.2, "lifetime_ps": 4.0, "percent_of_heat": 3.4}], "heat_capacity_weighted_anharmonic_linewidth_percent_of_frequency": 4.7, "cubic_forces_at_classical_thermal_displacements_percent_of_harmonic": 23, "four_phonon_percent_of_heat_carrying_phonons_scattering": 9, "tunnelling_percent_of_conductivity": 30}, "ground_state": {"method": "r²SCAN", "program": "dft", "energy_above_hull_meV_per_atom": 0, "magnetic_order": "ferromagnetic"}, "notes_on_the_results": {"notes": ["The conductivity would be 7% higher without four-phonon scattering, and unchanged in the relaxation-time approximation.", "Our own correction for the longest sound waves, which phono3py's mesh samples poorly, gives 14% of the conductivity.", "The grains' walls are taken to scatter every phonon. The conductivity in grains includes 0.57 W/(m K) of tunnelling, which was calculated again with the walls' scattering added to the modes' widths. The values by axis within one grain include tunnelling.", "Tunnelling isn't calculated again for the mean values without four-phonon scattering and with one isotope of each element, but is held at 0.57 W/(m K).", "By the fitted force constants, the lowest optical mode at Γ is 77 cm⁻¹, moving the atoms mostly perpendicular to c, with 83% of its kinetic energy on Eu and 10% on O; and the lowest mode of the waves that double the cell, at A, is 42 cm⁻¹, moving the atoms mostly perpendicular to c, with 70% of its kinetic energy on Eu and 18% on O. A mode can be low because its atoms are heavy, so these shares needn't show which atom is held most loosely.", "At 600 K its phonons are strongly damped. Heat then also shifts their frequencies, which is left out, and can change the value by a third or more.", "A separate calculation of its harmonic spectrum, by frozen waves, found no imaginary mode at its own wavevectors."]}, "run_times": {"this_property": ["Drawing of randomly displaced supercells: 2 s on 4 vCPUs (Intel Xeon).", "r²SCAN single point, 62 runs (spin-polarised): from 37 s (72 atoms, 20 k-points) to 4.4 min (120 atoms, 36 k-points) on 16 vCPUs (AMD EPYC), summing to 93 min.", "phono3py and FourPhonon, phonon Boltzmann transport with three-phonon scattering and randomly sampled four-phonon processes, after a fit of force constants to given forces (24 atoms, 243 three-phonon q-points): 3.7 min on 16 vCPUs (Intel Xeon).", "Together these used 26 vCPU-hours."]}}